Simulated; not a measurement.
{"material": "amorphous Hf₀.₇Sc₀.₃O₁.₈₅ on GaN", "family": "amorphous insulators on GaN and silicon carbide", "design": {"channel": "GaN", "host": "Hf", "guest": "Sc", "share": 0.3, "nitrogen": 0}, "what": "one periodic stack of amorphous Hf₀.₇Sc₀.₃O₁.₈₅ and GaN(0001), with two interfaces", "formula": "Ga120Hf28Sc12H18N120O83", "method": "Quenched from the melt with the learned potential PET-MAD, and partly relaxed in r²SCAN with the channel's inner planes held. The barriers use this stack's line-up, HSE06 edges for the channel, and dielectric-dependent PBE0 edges for the vibrating glass. The channel is two mirrored halves, whose backs are capped with hydrogen and face each other across a gap.", "check_against_measurements": {"summary": "Barriers for holes were compared with 18 photoemission values from three groups, mostly of simple oxides on GaN. A change of insulator within one group's values was 0.63 eV off, against 1.03 eV for predicting no change, but among the metal oxides alone it was hardly better than predicting no change. Barriers for electrons failed the same check (1.6 eV off, no better than no change), and oxynitrides, the interface's own dipole and the other properties are unchecked.", "properties": {"barrier for holes": {"bar": "missed, with an error in a change of 0.63 eV, where 0.5 was allowed and predicting no change gives 1.03", "least_change_taken_as_resolved": "0.65 eV"}}, "failed": {"barrier for electrons": "an error in a change of 1.63 eV, against a bar of 0.50 and 1.60 for predicting no change"}}, "known_limit": "Against 12 measured cases on GaN and SiC, ten of this method's conduction edges were within about 0.8 eV, as often high as low. MgO's was about 3 eV too low, and that of an oxide of Al and Ti 1.5 eV too high. So a change in the barrier for electrons between insulators was no better than predicting none.", "caveats": ["By our own rule, a cell is partly crystallised if its cations' strongest Bragg peak is over half a perfect crystal's. Glassy ones have 0.15 to 0.4 of it, and some lie between.", "The hybrid's gaps of these glasses can miss those of real films by about 2 eV either way. Silica's is 9.9 eV against a measured 8.9 (Afanas'ev and Stesmans, 2000), and MgO's barriers on GaN are 2.3 eV for holes and 0.1 for electrons, against a measured 1.2 and 2.8 (Supardan and colleagues, 2019)."], "against_photoemission": "This very pair wasn't compared. In the check's HfO₂ on GaN, the barrier for holes is 0.31 eV above the median of 2 series of measurements (whose values span 1.3 eV). This design may miss by another amount.", "quench_ps": 13.8, "partly_crystallised": false, "strongest_bragg_peak_of_the_cations": 0.319, "barriers_ev": {"electrons": 1.984, "holes": 1.067}, "r2scan_gap_at_one_k_point_ev": 2.421, "largest_force_left_ev_angstrom": 0.079, "structure_from_learned_potential": {"lattice_angstrom": [[9.567, 5.524, 0.0], [-9.567, 5.524, 0.0], [0.0, 0.0, 47.108]], "sites_fractional": [["Ga", 0.0017, 0.5041, 0.5961], ["Ga", 0.1683, 0.8356, 0.5952], ["Ga", 0.003, 0.0032, 0.5956], ["Ga", 0.1685, 0.3366, 0.5957], ["Ga", 0.3354, 0.671, 0.5956], ["Ga", 0.3341, 0.1721, 0.5934], ["Ga", 0.5001, 0.5025, 0.5948], ["Ga", 0.6689, 0.8372, 0.5952], ["Ga", 0.5031, 0.0021, 0.5935], ["Ga", 0.6685, 0.3349, 0.596], ["Ga", 0.8352, 0.6697, 0.596], ["Ga", 0.8364, 0.1688, 0.5956], ["N", 0.1688, 0.6689, 0.5821], ["N", 0.3349, 0.0032, 0.5815], ["N", 0.1662, 0.1706, 0.5813], ["N", 0.3342, 0.5035, 0.5823], ["N", 0.5012, 0.834, 0.5813], ["N", 0.5026, 0.3375, 0.5815], ["N", 0.6673, 0.6697, 0.5822], ["N", 0.8357, 0.002, 0.5817], ["N", 0.6703, 0.1699, 0.5821], ["N", 0.8357, 0.5026, 0.5822], ["N", 0.0016, 0.8357, 0.5824], ["N", 0.0026, 0.3377, 0.5823], ["Ga", 0.1667, 0.6667, 0.5406], ["Ga", 0.3334, 0.0001, 0.5402], ["Ga", 0.166, 0.1671, 0.5402], ["Ga", 0.3332, 0.5004, 0.5406], ["Ga", 0.5001, 0.8328, 0.5401], ["Ga", 0.5006, 0.3341, 0.5402], ["Ga", 0.667, 0.6671, 0.5406], ["Ga", 0.8336, 0.0002, 0.5405], ["Ga", 0.6678, 0.1677, 0.5405], ["Ga", 0.8339, 0.5003, 0.5408], ["Ga", 0.0001, 0.8336, 0.5407], ["Ga", 0.0005, 0.3341, 0.5408], ["N", 0.0, 0.5, 0.5269], ["N", 0.1667, 0.8333, 0.5269], ["N", 0.0, 0.0, 0.5269], ["N", 0.1667, 0.3333, 0.5269], ["N", 0.3333, 0.6667, 0.5269], ["N", 0.3333, 0.1667, 0.5269], ["N", 0.5, 0.5, 0.5269], ["N", 0.6667, 0.8333, 0.5269], ["N", 0.5, 0.0, 0.5269], ["N", 0.6667, 0.3333, 0.5269], ["N", 0.8333, 0.6667, 0.5269], ["N", 0.8333, 0.1667, 0.5269], ["Ga", 0.0, 0.5, 0.4853], ["Ga", 0.1667, 0.8333, 0.4853], ["Ga", 0.0, 0.0, 0.4853], ["Ga", 0.1667, 0.3333, 0.4853], ["Ga", 0.3333, 0.6667, 0.4853], ["Ga", 0.3333, 0.1667, 0.4853], ["Ga", 0.5, 0.5, 0.4853], ["Ga", 0.6667, 0.8333, 0.4853], ["Ga", 0.5, 0.0, 0.4853], ["Ga", 0.6667, 0.3333, 0.4853], ["Ga", 0.8333, 0.6667, 0.4853], ["Ga", 0.8333, 0.1667, 0.4853], ["N", 0.1667, 0.6667, 0.4718], ["N", 0.3333, 1.0, 0.4718], ["N", 0.1667, 0.1667, 0.4718], ["N", 0.3333, 0.5, 0.4718], ["N", 0.5, 0.8333, 0.4718], ["N", 0.5, 0.3333, 0.4718], ["N", 0.6667, 0.6667, 0.4718], ["N", 0.8333, 1.0, 0.4718], ["N", 0.6667, 0.1667, 0.4718], ["N", 0.8333, 0.5, 0.4718], ["N", 0.0, 0.8333, 0.4718], ["N", 1.0, 0.3333, 0.4718], ["Ga", 0.1667, 0.6667, 0.4302], ["Ga", 0.3333, 1.0, 0.4302], ["Ga", 0.1667, 0.1667, 0.4302], ["Ga", 0.3333, 0.5, 0.4302], ["Ga", 0.5, 0.8333, 0.4302], ["Ga", 0.5, 0.3333, 0.4302], ["Ga", 0.6667, 0.6667, 0.4302], ["Ga", 0.8333, 1.0, 0.4302], ["Ga", 0.6667, 0.1667, 0.4302], ["Ga", 0.8333, 0.5, 0.4302], ["Ga", 0.0, 0.8333, 0.4302], ["Ga", 1.0, 0.3333, 0.4302], ["N", 0.0, 0.5, 0.4166], ["N", 0.1667, 0.8333, 0.4166], ["N", 0.0, 0.0, 0.4166], ["N", 0.1667, 0.3333, 0.4166], ["N", 0.3333, 0.6667, 0.4166], ["N", 0.3333, 0.1667, 0.4166], ["N", 0.5, 0.5, 0.4166], ["N", 0.6667, 0.8333, 0.4166], ["N", 0.5, 0.0, 0.4166], ["N", 0.6667, 0.3333, 0.4166], ["N", 0.8333, 0.6667, 0.4166], ["N", 0.8333, 0.1667, 0.4166], ["Ga", 0.0, 0.5, 0.3751], ["Ga", 0.1667, 0.8333, 0.3751], ["Ga", 0.0, 0.0, 0.3751], ["Ga", 0.1667, 0.3333, 0.3751], ["Ga", 0.3333, 0.6667, 0.3751], ["Ga", 0.3333, 0.1667, 0.3751], ["Ga", 0.5, 0.5, 0.3751], ["Ga", 0.6667, 0.8333, 0.3751], ["Ga", 0.5, 0.0, 0.3751], ["Ga", 0.6667, 0.3333, 0.3751], ["Ga", 0.8333, 0.6667, 0.3751], ["Ga", 0.8333, 0.1667, 0.3751], ["N", 0.1667, 0.6667, 0.3615], ["N", 0.3333, 1.0, 0.3615], ["N", 0.1667, 0.1667, 0.3615], ["N", 0.3333, 0.5, 0.3615], ["N", 0.5, 0.8333, 0.3615], ["N", 0.5, 0.3333, 0.3615], ["N", 0.6667, 0.6667, 0.3615], ["N", 0.8333, 1.0, 0.3615], ["N", 0.6667, 0.1667, 0.3615], ["N", 0.8333, 0.5, 0.3615], ["N", 0.0, 0.8333, 0.3615], ["N", 1.0, 0.3333, 0.3615], ["H", 0.3333, 1.0, 0.3398], ["H", 0.1667, 0.1667, 0.3398], ["H", 0.3333, 0.5, 0.3398], ["H", 0.5, 0.8333, 0.3398], ["H", 0.6667, 0.6667, 0.3398], ["H", 0.6667, 0.1667, 0.3398], ["H", 0.8333, 0.5, 0.3398], ["H", 0.0, 0.8333, 0.3398], ["H", 1.0, 0.3333, 0.3398], ["Ga", 0.0003, 0.4988, 0.9988], ["Ga", 0.1613, 0.8343, 0.0], ["Ga", 0.9945, 0.0011, 1.0], ["Ga", 0.1668, 0.3348, 0.9999], ["Ga", 0.3316, 0.6681, 0.0015], ["Ga", 0.3346, 0.1696, 0.0025], ["Ga", 0.4999, 0.5015, 1.0], ["Ga", 0.6647, 0.8354, 0.9999], ["Ga", 0.497, 0.9997, 0.0013], ["Ga", 0.6646, 0.3334, 0.0003], ["Ga", 0.8305, 0.6673, 0.9977], ["Ga", 0.8288, 0.1653, 0.0021], ["N", 0.1626, 0.6673, 0.013], ["N", 0.3291, 0.9989, 0.0143], ["N", 0.1637, 0.1669, 0.0134], ["N", 0.333, 0.501, 0.0137], ["N", 0.498, 0.8334, 0.0143], ["N", 0.5013, 0.3361, 0.0146], ["N", 0.6668, 0.6695, 0.013], ["N", 0.8298, 0.9999, 0.0146], ["N", 0.6622, 0.167, 0.0143], ["N", 0.8349, 0.5023, 0.0124], ["N", 0.9944, 0.833, 0.0131], ["N", 0.9996, 0.3333, 0.0136], ["Ga", 0.1657, 0.6667, 0.0549], ["Ga", 0.3327, 0.9995, 0.0554], ["Ga", 0.1657, 0.1666, 0.0551], ["Ga", 0.3337, 0.4999, 0.0551], ["Ga", 0.5003, 0.8334, 0.0554], ["Ga", 0.5009, 0.3342, 0.0556], ["Ga", 0.6674, 0.6674, 0.0546], ["Ga", 0.8328, 0.9995, 0.0555], ["Ga", 0.6659, 0.1669, 0.0555], ["Ga", 0.8341, 0.501, 0.0544], ["Ga", 0.9987, 0.8329, 0.0547], ["Ga", 0.0005, 0.3339, 0.0551], ["N", 0.0, 0.5, 0.0687], ["N", 0.1667, 0.8333, 0.0687], ["N", 0.0, 0.0, 0.0687], ["N", 0.1667, 0.3333, 0.0687], ["N", 0.3333, 0.6667, 0.0687], ["N", 0.3333, 0.1667, 0.0687], ["N", 0.5, 0.5, 0.0687], ["N", 0.6667, 0.8333, 0.0687], ["N", 0.5, 0.0, 0.0687], ["N", 0.6667, 0.3333, 0.0687], ["N", 0.8333, 0.6667, 0.0687], ["N", 0.8333, 0.1667, 0.0687], ["Ga", 0.0, 0.5, 0.1103], ["Ga", 0.1667, 0.8333, 0.1103], ["Ga", 0.0, 0.0, 0.1103], ["Ga", 0.1667, 0.3333, 0.1103], ["Ga", 0.3333, 0.6667, 0.1103], ["Ga", 0.3333, 0.1667, 0.1103], ["Ga", 0.5, 0.5, 0.1103], ["Ga", 0.6667, 0.8333, 0.1103], ["Ga", 0.5, 0.0, 0.1103], ["Ga", 0.6667, 0.3333, 0.1103], ["Ga", 0.8333, 0.6667, 0.1103], ["Ga", 0.8333, 0.1667, 0.1103], ["N", 0.1667, 0.6667, 0.1239], ["N", 0.3333, 1.0, 0.1239], ["N", 0.1667, 0.1667, 0.1239], ["N", 0.3333, 0.5, 0.1239], ["N", 0.5, 0.8333, 0.1239], ["N", 0.5, 0.3333, 0.1239], ["N", 0.6667, 0.6667, 0.1239], ["N", 0.8333, 1.0, 0.1239], ["N", 0.6667, 0.1667, 0.1239], ["N", 0.8333, 0.5, 0.1239], ["N", 0.0, 0.8333, 0.1239], ["N", 1.0, 0.3333, 0.1239], ["Ga", 0.1667, 0.6667, 0.1654], ["Ga", 0.3333, 1.0, 0.1654], ["Ga", 0.1667, 0.1667, 0.1654], ["Ga", 0.3333, 0.5, 0.1654], ["Ga", 0.5, 0.8333, 0.1654], ["Ga", 0.5, 0.3333, 0.1654], ["Ga", 0.6667, 0.6667, 0.1654], ["Ga", 0.8333, 1.0, 0.1654], ["Ga", 0.6667, 0.1667, 0.1654], ["Ga", 0.8333, 0.5, 0.1654], ["Ga", 0.0, 0.8333, 0.1654], ["Ga", 1.0, 0.3333, 0.1654], ["N", 0.0, 0.5, 0.179], ["N", 0.1667, 0.8333, 0.179], ["N", 0.0, 0.0, 0.179], ["N", 0.1667, 0.3333, 0.179], ["N", 0.3333, 0.6667, 0.179], ["N", 0.3333, 0.1667, 0.179], ["N", 0.5, 0.5, 0.179], ["N", 0.6667, 0.8333, 0.179], ["N", 0.5, 0.0, 0.179], ["N", 0.6667, 0.3333, 0.179], ["N", 0.8333, 0.6667, 0.179], ["N", 0.8333, 0.1667, 0.179], ["Ga", 0.0, 0.5, 0.2205], ["Ga", 0.1667, 0.8333, 0.2205], ["Ga", 0.0, 0.0, 0.2205], ["Ga", 0.1667, 0.3333, 0.2205], ["Ga", 0.3333, 0.6667, 0.2205], ["Ga", 0.3333, 0.1667, 0.2205], ["Ga", 0.5, 0.5, 0.2205], ["Ga", 0.6667, 0.8333, 0.2205], ["Ga", 0.5, 0.0, 0.2205], ["Ga", 0.6667, 0.3333, 0.2205], ["Ga", 0.8333, 0.6667, 0.2205], ["Ga", 0.8333, 0.1667, 0.2205], ["N", 0.1667, 0.6667, 0.2341], ["N", 0.3333, 1.0, 0.2341], ["N", 0.1667, 0.1667, 0.2341], ["N", 0.3333, 0.5, 0.2341], ["N", 0.5, 0.8333, 0.2341], ["N", 0.5, 0.3333, 0.2341], ["N", 0.6667, 0.6667, 0.2341], ["N", 0.8333, 1.0, 0.2341], ["N", 0.6667, 0.1667, 0.2341], ["N", 0.8333, 0.5, 0.2341], ["N", 0.0, 0.8333, 0.2341], ["N", 1.0, 0.3333, 0.2341], ["H", 0.3333, 1.0, 0.2558], ["H", 0.1667, 0.1667, 0.2558], ["H", 0.3333, 0.5, 0.2558], ["H", 0.5, 0.8333, 0.2558], ["H", 0.6667, 0.6667, 0.2558], ["H", 0.6667, 0.1667, 0.2558], ["H", 0.8333, 0.5, 0.2558], ["H", 0.0, 0.8333, 0.2558], ["H", 1.0, 0.3333, 0.2558], ["O", 0.7894, 0.4294, 0.9109], ["O", 0.3579, 0.8907, 0.9129], ["O", 0.3377, 0.8532, 0.6806], ["Sc", 0.049, 0.5064, 0.824], ["Hf", 0.4349, 0.5181, 0.8938], ["Sc", 0.1487, 0.0196, 0.8436], ["O", 0.9809, 0.8535, 0.7603], ["O", 0.7675, 0.6536, 0.7384], ["Hf", 0.3479, 0.0101, 0.7138], ["O", 0.0197, 0.5122, 0.6358], ["O", 0.8117, 0.1595, 0.9633], ["O", 0.1246, 0.603, 0.9054], ["Hf", 0.9894, 0.716, 0.732], ["Hf", 0.3127, 0.3652, 0.8217], ["O", 0.9188, 0.0136, 0.7942], ["O", 0.3857, 0.5198, 0.8546], ["O", 0.6606, 0.3445, 0.6345], ["Hf", 0.9387, 0.5515, 0.8827], ["O", 0.0908, 0.6656, 0.8517], ["O", 0.348, 0.1777, 0.9633], ["O", 0.7317, 0.6869, 0.8055], ["O", 0.9633, 0.7313, 0.9], ["O", 0.2204, 0.3833, 0.9063], ["O", 0.3378, 0.1576, 0.7389], ["Hf", 0.263, 0.7795, 0.878], ["O", 0.8513, 0.3183, 0.6862], ["O", 0.1479, 0.8515, 0.9608], ["Hf", 0.819, 0.0189, 0.9349], ["Hf", 0.8479, 0.9941, 0.6601], ["Hf", 0.6737, 0.1684, 0.7016], ["O", 0.4965, 0.5025, 0.6354], ["O", 0.007, 0.0139, 0.635], ["O", 0.2977, 0.3409, 0.6869], ["Sc", 0.993, 0.8554, 0.936], ["O", 0.1895, 0.349, 0.9602], ["O", 0.9659, 0.9944, 0.9611], ["Hf", 0.2662, 0.249, 0.9343], ["Hf", 0.147, 0.6812, 0.6632], ["Hf", 0.9938, 0.3356, 0.6603], ["O", 0.6776, 0.0018, 0.6821], ["O", 0.6864, 0.3474, 0.961], ["O", 0.8721, 0.9042, 0.9093], ["Hf", 0.4908, 0.8422, 0.9363], ["Sc", 0.6674, 0.7325, 0.7092], ["Hf", 0.8233, 0.381, 0.7677], ["O", 0.1742, 0.9504, 0.8063], ["O", 0.9889, 0.4039, 0.8637], ["O", 0.8564, 0.4467, 0.8095], ["O", 0.014, 0.4721, 0.9588], ["O", 0.6819, 0.8516, 0.7433], ["O", 0.8256, 0.8504, 0.6871], ["O", 0.3261, 0.6682, 0.9621], ["O", 0.3929, 0.6573, 0.9113], ["Sc", 0.1754, 0.1628, 0.6599], ["Sc", 0.3488, 0.023, 0.6513], ["O", 0.4695, 0.9796, 0.9625], ["O", 0.0254, 0.6893, 0.692], ["Hf", 0.6609, 0.493, 0.9373], ["O", 0.4419, 0.4473, 0.7416], ["O", 0.6651, 0.7831, 0.8558], ["O", 0.8645, 0.1172, 0.8514], ["O", 0.3488, 0.6764, 0.636], ["Sc", 0.3149, 0.9984, 0.9417], ["Sc", 0.2613, 0.5641, 0.7722], ["O", 0.2316, 0.0417, 0.6839], ["Hf", 0.8024, 0.9478, 0.83], ["Sc", 0.8373, 0.3221, 0.9398], ["Sc", 0.7921, 0.8156, 0.772], ["Hf", 0.6645, 0.5019, 0.653], ["O", 0.1623, 0.3813, 0.7496], ["O", 0.6668, 0.4272, 0.7765], ["O", 0.5317, 0.0237, 0.7312], ["O", 0.5051, 0.144, 0.6839], ["O", 0.635, 0.5162, 0.6942], ["O", 0.1816, 0.0541, 0.92], ["Hf", 0.1938, 0.5192, 0.9355], ["Sc", 0.4952, 0.7038, 0.8291], ["O", 0.3917, 0.5505, 0.8], ["O", 0.6561, 0.858, 0.961], ["O", 0.1835, 0.8337, 0.6343], ["O", 0.9728, 0.5508, 0.7504], ["O", 0.8152, 0.6591, 0.6345], ["O", 0.6713, 0.8643, 0.6344], ["Hf", 0.0212, 0.2528, 0.8746], ["O", 0.9285, 0.2137, 0.913], ["O", 0.9428, 0.9022, 0.8495], ["O", 0.8574, 0.223, 0.7689], ["O", 0.8624, 0.1762, 0.6342], ["O", 0.1947, 0.8751, 0.7395], ["O", 0.1835, 0.348, 0.6358], ["O", 0.5002, 0.3832, 0.8266], ["O", 0.6485, 0.9655, 0.9127], ["Hf", 0.5375, 0.9002, 0.7636], ["O", 0.2584, 0.9377, 0.8586], ["O", 0.3179, 0.1643, 0.6322], ["O", 0.8245, 0.663, 0.9573], ["O", 0.219, 0.2055, 0.793], ["O", 0.113, 0.3716, 0.8081], ["O", 0.6334, 0.869, 0.8017], ["Hf", 0.3435, 0.5111, 0.662], ["O", 0.4333, 0.9514, 0.7904], ["Sc", 0.2799, 0.8471, 0.8156], ["Hf", 0.2601, 0.2956, 0.7283], ["Hf", 0.6995, 0.5053, 0.8177], ["O", 0.4462, 0.3559, 0.9131], ["O", 0.1833, 0.6541, 0.7977], ["Hf", 0.5109, 0.8533, 0.6597], ["O", 0.496, 0.6837, 0.6825], ["O", 0.3895, 0.7257, 0.751], ["O", 0.1737, 0.5161, 0.6783], ["O", 0.381, 0.7787, 0.8467], ["O", 0.0077, 0.1711, 0.6788], ["O", 0.0853, 0.1231, 0.7452], ["O", 0.5171, 0.4925, 0.9617], ["Hf", 0.8092, 0.7546, 0.8789], ["Hf", 0.17, 0.0217, 0.7674], ["O", 0.1734, 0.2201, 0.8533], ["Hf", 0.6166, 0.4492, 0.7357], ["Hf", 0.0311, 0.2158, 0.7776], ["O", 0.694, 0.3156, 0.7317], ["O", 0.4937, 0.987, 0.6325], ["O", 0.6441, 0.612, 0.9038], ["O", 0.7955, 0.5761, 0.8574]]}, "structure_after_r2scan": {"lattice_angstrom": [[9.567, 5.524, 0.0], [-9.567, 5.524, 0.0], [0.0, 0.0, 47.108]], "sites_fractional": [["Ga", 0.001, 0.5022, 0.5962], ["Ga", 0.1677, 0.8336, 0.5954], ["Ga", 0.0019, 0.0013, 0.5957], ["Ga", 0.1677, 0.3346, 0.596], ["Ga", 0.3347, 0.6688, 0.5958], ["Ga", 0.3334, 0.1703, 0.5937], ["Ga", 0.4994, 0.501, 0.595], ["Ga", 0.6681, 0.8356, 0.5952], ["Ga", 0.5025, 0.0002, 0.5938], ["Ga", 0.6675, 0.3335, 0.5959], ["Ga", 0.8344, 0.6676, 0.5959], ["Ga", 0.8359, 0.1674, 0.5956], ["N", 0.1683, 0.6674, 0.5822], ["N", 0.3344, 0.0016, 0.5817], ["N", 0.1655, 0.1689, 0.5815], ["N", 0.3335, 0.5016, 0.5823], ["N", 0.5005, 0.8324, 0.5814], ["N", 0.5015, 0.3361, 0.5815], ["N", 0.6666, 0.6681, 0.5822], ["N", 0.8351, 0.0006, 0.5818], ["N", 0.6694, 0.1682, 0.5822], ["N", 0.8351, 0.5008, 0.5821], ["N", 0.0013, 0.8342, 0.5825], ["N", 0.0023, 0.3363, 0.5824], ["Ga", 0.1668, 0.6665, 0.5407], ["Ga", 0.3332, 0.9999, 0.5404], ["Ga", 0.166, 0.1671, 0.5404], ["Ga", 0.3332, 0.5001, 0.5407], ["Ga", 0.5, 0.8327, 0.5403], ["Ga", 0.5006, 0.334, 0.5403], ["Ga", 0.6668, 0.667, 0.5407], ["Ga", 0.8337, 0.0002, 0.5406], ["Ga", 0.6675, 0.1674, 0.5406], ["Ga", 0.8338, 0.5001, 0.5408], ["Ga", 0.0, 0.8334, 0.5408], ["Ga", 0.0005, 0.334, 0.5409], ["N", 0.0, 0.5, 0.5269], ["N", 0.1667, 0.8333, 0.5269], ["N", 0.0, 0.0, 0.5269], ["N", 0.1667, 0.3333, 0.5269], ["N", 0.3333, 0.6667, 0.5269], ["N", 0.3333, 0.1667, 0.5269], ["N", 0.5, 0.5, 0.5269], ["N", 0.6667, 0.8333, 0.5269], ["N", 0.5, 0.0, 0.5269], ["N", 0.6667, 0.3333, 0.5269], ["N", 0.8333, 0.6667, 0.5269], ["N", 0.8333, 0.1667, 0.5269], ["Ga", 0.0, 0.5, 0.4853], ["Ga", 0.1667, 0.8333, 0.4853], ["Ga", 0.0, 0.0, 0.4853], ["Ga", 0.1667, 0.3333, 0.4853], ["Ga", 0.3333, 0.6667, 0.4853], ["Ga", 0.3333, 0.1667, 0.4853], ["Ga", 0.5, 0.5, 0.4853], ["Ga", 0.6667, 0.8333, 0.4853], ["Ga", 0.5, 0.0, 0.4853], ["Ga", 0.6667, 0.3333, 0.4853], ["Ga", 0.8333, 0.6667, 0.4853], ["Ga", 0.8333, 0.1667, 0.4853], ["N", 0.1667, 0.6667, 0.4718], ["N", 0.3333, 1.0, 0.4718], ["N", 0.1667, 0.1667, 0.4718], ["N", 0.3333, 0.5, 0.4718], ["N", 0.5, 0.8333, 0.4718], ["N", 0.5, 0.3333, 0.4718], ["N", 0.6667, 0.6667, 0.4718], ["N", 0.8333, 1.0, 0.4718], ["N", 0.6667, 0.1667, 0.4718], ["N", 0.8333, 0.5, 0.4718], ["N", 0.0, 0.8333, 0.4718], ["N", 1.0, 0.3333, 0.4718], ["Ga", 0.1667, 0.6667, 0.4302], ["Ga", 0.3333, 1.0, 0.4302], ["Ga", 0.1667, 0.1667, 0.4302], ["Ga", 0.3333, 0.5, 0.4302], ["Ga", 0.5, 0.8333, 0.4302], ["Ga", 0.5, 0.3333, 0.4302], ["Ga", 0.6667, 0.6667, 0.4302], ["Ga", 0.8333, 1.0, 0.4302], ["Ga", 0.6667, 0.1667, 0.4302], ["Ga", 0.8333, 0.5, 0.4302], ["Ga", 0.0, 0.8333, 0.4302], ["Ga", 1.0, 0.3333, 0.4302], ["N", 0.0, 0.5, 0.4166], ["N", 0.1667, 0.8333, 0.4166], ["N", 0.0, 0.0, 0.4166], ["N", 0.1667, 0.3333, 0.4166], ["N", 0.3333, 0.6667, 0.4166], ["N", 0.3333, 0.1667, 0.4166], ["N", 0.5, 0.5, 0.4166], ["N", 0.6667, 0.8333, 0.4166], ["N", 0.5, 0.0, 0.4166], ["N", 0.6667, 0.3333, 0.4166], ["N", 0.8333, 0.6667, 0.4166], ["N", 0.8333, 0.1667, 0.4166], ["Ga", 0.0, 0.5, 0.3751], ["Ga", 0.1667, 0.8333, 0.3751], ["Ga", 0.0, 0.0, 0.3751], ["Ga", 0.1667, 0.3333, 0.3751], ["Ga", 0.3333, 0.6667, 0.3751], ["Ga", 0.3333, 0.1667, 0.3751], ["Ga", 0.5, 0.5, 0.3751], ["Ga", 0.6667, 0.8333, 0.3751], ["Ga", 0.5, 0.0, 0.3751], ["Ga", 0.6667, 0.3333, 0.3751], ["Ga", 0.8333, 0.6667, 0.3751], ["Ga", 0.8333, 0.1667, 0.3751], ["N", 0.1667, 0.6667, 0.3615], ["N", 0.3333, 1.0, 0.3615], ["N", 0.1667, 0.1667, 0.3615], ["N", 0.3333, 0.5, 0.3615], ["N", 0.5, 0.8333, 0.3615], ["N", 0.5, 0.3333, 0.3615], ["N", 0.6667, 0.6667, 0.3615], ["N", 0.8333, 1.0, 0.3615], ["N", 0.6667, 0.1667, 0.3615], ["N", 0.8333, 0.5, 0.3615], ["N", 0.0, 0.8333, 0.3615], ["N", 1.0, 0.3333, 0.3615], ["H", 0.3333, 1.0, 0.3398], ["H", 0.1667, 0.1667, 0.3398], ["H", 0.3333, 0.5, 0.3398], ["H", 0.5, 0.8333, 0.3398], ["H", 0.6667, 0.6667, 0.3398], ["H", 0.6667, 0.1667, 0.3398], ["H", 0.8333, 0.5, 0.3398], ["H", 0.0, 0.8333, 0.3398], ["H", 1.0, 0.3333, 0.3398], ["Ga", 0.0016, 0.4962, 0.9986], ["Ga", 0.1628, 0.8326, 0.0], ["Ga", 0.9956, 0.9984, 0.9999], ["Ga", 0.1681, 0.3321, 0.9997], ["Ga", 0.3326, 0.6658, 0.0014], ["Ga", 0.3357, 0.1674, 0.0021], ["Ga", 0.5015, 0.4995, 0.9998], ["Ga", 0.6658, 0.8331, 0.9999], ["Ga", 0.4978, 0.9973, 0.0011], ["Ga", 0.666, 0.3313, 0.0003], ["Ga", 0.8316, 0.6649, 0.9978], ["Ga", 0.83, 0.1629, 0.0019], ["N", 0.1637, 0.6652, 0.0129], ["N", 0.3305, 0.9973, 0.0142], ["N", 0.165, 0.1646, 0.0133], ["N", 0.3341, 0.4988, 0.0136], ["N", 0.499, 0.8313, 0.0143], ["N", 0.5022, 0.3339, 0.0144], ["N", 0.6682, 0.6675, 0.013], ["N", 0.831, 0.9978, 0.0145], ["N", 0.6634, 0.1648, 0.0142], ["N", 0.8365, 0.5003, 0.0124], ["N", 0.9956, 0.831, 0.0131], ["N", 0.0009, 0.3312, 0.0135], ["Ga", 0.1658, 0.6664, 0.0548], ["Ga", 0.3329, 0.9994, 0.0554], ["Ga", 0.1659, 0.1664, 0.0549], ["Ga", 0.3338, 0.4996, 0.055], ["Ga", 0.5004, 0.8332, 0.0553], ["Ga", 0.5008, 0.3339, 0.0554], ["Ga", 0.6674, 0.6671, 0.0545], ["Ga", 0.8329, 0.9993, 0.0554], ["Ga", 0.6659, 0.1666, 0.0554], ["Ga", 0.8343, 0.5008, 0.0543], ["Ga", 0.9988, 0.8327, 0.0546], ["Ga", 0.0006, 0.3336, 0.055], ["N", 0.0, 0.5, 0.0687], ["N", 0.1667, 0.8333, 0.0687], ["N", 0.0, 0.0, 0.0687], ["N", 0.1667, 0.3333, 0.0687], ["N", 0.3333, 0.6667, 0.0687], ["N", 0.3333, 0.1667, 0.0687], ["N", 0.5, 0.5, 0.0687], ["N", 0.6667, 0.8333, 0.0687], ["N", 0.5, 0.0, 0.0687], ["N", 0.6667, 0.3333, 0.0687], ["N", 0.8333, 0.6667, 0.0687], ["N", 0.8333, 0.1667, 0.0687], ["Ga", 0.0, 0.5, 0.1103], ["Ga", 0.1667, 0.8333, 0.1103], ["Ga", 0.0, 0.0, 0.1103], ["Ga", 0.1667, 0.3333, 0.1103], ["Ga", 0.3333, 0.6667, 0.1103], ["Ga", 0.3333, 0.1667, 0.1103], ["Ga", 0.5, 0.5, 0.1103], ["Ga", 0.6667, 0.8333, 0.1103], ["Ga", 0.5, 0.0, 0.1103], ["Ga", 0.6667, 0.3333, 0.1103], ["Ga", 0.8333, 0.6667, 0.1103], ["Ga", 0.8333, 0.1667, 0.1103], ["N", 0.1667, 0.6667, 0.1239], ["N", 0.3333, 1.0, 0.1239], ["N", 0.1667, 0.1667, 0.1239], ["N", 0.3333, 0.5, 0.1239], ["N", 0.5, 0.8333, 0.1239], ["N", 0.5, 0.3333, 0.1239], ["N", 0.6667, 0.6667, 0.1239], ["N", 0.8333, 1.0, 0.1239], ["N", 0.6667, 0.1667, 0.1239], ["N", 0.8333, 0.5, 0.1239], ["N", 0.0, 0.8333, 0.1239], ["N", 1.0, 0.3333, 0.1239], ["Ga", 0.1667, 0.6667, 0.1654], ["Ga", 0.3333, 1.0, 0.1654], ["Ga", 0.1667, 0.1667, 0.1654], ["Ga", 0.3333, 0.5, 0.1654], ["Ga", 0.5, 0.8333, 0.1654], ["Ga", 0.5, 0.3333, 0.1654], ["Ga", 0.6667, 0.6667, 0.1654], ["Ga", 0.8333, 1.0, 0.1654], ["Ga", 0.6667, 0.1667, 0.1654], ["Ga", 0.8333, 0.5, 0.1654], ["Ga", 0.0, 0.8333, 0.1654], ["Ga", 1.0, 0.3333, 0.1654], ["N", 0.0, 0.5, 0.179], ["N", 0.1667, 0.8333, 0.179], ["N", 0.0, 0.0, 0.179], ["N", 0.1667, 0.3333, 0.179], ["N", 0.3333, 0.6667, 0.179], ["N", 0.3333, 0.1667, 0.179], ["N", 0.5, 0.5, 0.179], ["N", 0.6667, 0.8333, 0.179], ["N", 0.5, 0.0, 0.179], ["N", 0.6667, 0.3333, 0.179], ["N", 0.8333, 0.6667, 0.179], ["N", 0.8333, 0.1667, 0.179], ["Ga", 0.0, 0.5, 0.2205], ["Ga", 0.1667, 0.8333, 0.2205], ["Ga", 0.0, 0.0, 0.2205], ["Ga", 0.1667, 0.3333, 0.2205], ["Ga", 0.3333, 0.6667, 0.2205], ["Ga", 0.3333, 0.1667, 0.2205], ["Ga", 0.5, 0.5, 0.2205], ["Ga", 0.6667, 0.8333, 0.2205], ["Ga", 0.5, 0.0, 0.2205], ["Ga", 0.6667, 0.3333, 0.2205], ["Ga", 0.8333, 0.6667, 0.2205], ["Ga", 0.8333, 0.1667, 0.2205], ["N", 0.1667, 0.6667, 0.2341], ["N", 0.3333, 1.0, 0.2341], ["N", 0.1667, 0.1667, 0.2341], ["N", 0.3333, 0.5, 0.2341], ["N", 0.5, 0.8333, 0.2341], ["N", 0.5, 0.3333, 0.2341], ["N", 0.6667, 0.6667, 0.2341], ["N", 0.8333, 1.0, 0.2341], ["N", 0.6667, 0.1667, 0.2341], ["N", 0.8333, 0.5, 0.2341], ["N", 0.0, 0.8333, 0.2341], ["N", 1.0, 0.3333, 0.2341], ["H", 0.3333, 1.0, 0.2558], ["H", 0.1667, 0.1667, 0.2558], ["H", 0.3333, 0.5, 0.2558], ["H", 0.5, 0.8333, 0.2558], ["H", 0.6667, 0.6667, 0.2558], ["H", 0.6667, 0.1667, 0.2558], ["H", 0.8333, 0.5, 0.2558], ["H", 0.0, 0.8333, 0.2558], ["H", 1.0, 0.3333, 0.2558], ["O", 0.7942, 0.4247, 0.9111], ["O", 0.3587, 0.8821, 0.9131], ["O", 0.3349, 0.8472, 0.6807], ["Sc", 0.0515, 0.4976, 0.8239], ["Hf", 0.4393, 0.5113, 0.8939], ["Sc", 0.1551, 0.0128, 0.8443], ["O", 0.9792, 0.8428, 0.7617], ["O", 0.7669, 0.647, 0.7383], ["Hf", 0.3442, 0.0005, 0.7142], ["O", 0.0175, 0.5082, 0.6358], ["O", 0.8131, 0.1534, 0.9633], ["O", 0.1288, 0.596, 0.9053], ["Hf", 0.9874, 0.7087, 0.7328], ["Hf", 0.3175, 0.3564, 0.8214], ["O", 0.9252, 0.0083, 0.7948], ["O", 0.3955, 0.5123, 0.8544], ["O", 0.6548, 0.3405, 0.6344], ["Hf", 0.9427, 0.5452, 0.8826], ["O", 0.0959, 0.6585, 0.8516], ["O", 0.3468, 0.1717, 0.9631], ["O", 0.7305, 0.6735, 0.8059], ["O", 0.968, 0.7249, 0.9001], ["O", 0.2237, 0.3772, 0.9058], ["O", 0.336, 0.1471, 0.7394], ["Hf", 0.2684, 0.7704, 0.8778], ["O", 0.8465, 0.3123, 0.686], ["O", 0.1503, 0.8483, 0.9609], ["Hf", 0.821, 0.0123, 0.9348], ["Hf", 0.8446, 0.9892, 0.6604], ["Hf", 0.6702, 0.1608, 0.7018], ["O", 0.494, 0.4994, 0.6355], ["O", 0.0037, 0.0105, 0.6349], ["O", 0.2937, 0.3351, 0.6872], ["Sc", 0.9934, 0.8469, 0.936], ["O", 0.1929, 0.3436, 0.9601], ["O", 0.9687, 0.9899, 0.961], ["Hf", 0.2654, 0.2408, 0.9336], ["Hf", 0.1445, 0.6774, 0.6635], ["Hf", 0.9908, 0.3313, 0.6606], ["O", 0.6748, 0.9952, 0.6821], ["O", 0.6894, 0.3431, 0.9611], ["O", 0.8703, 0.893, 0.9096], ["Hf", 0.4928, 0.8367, 0.9363], ["Sc", 0.6655, 0.725, 0.7092], ["Hf", 0.8229, 0.3728, 0.7675], ["O", 0.1791, 0.944, 0.8068], ["O", 0.9931, 0.3972, 0.8641], ["O", 0.8578, 0.4365, 0.8093], ["O", 0.0162, 0.4658, 0.9588], ["O", 0.6856, 0.8466, 0.7431], ["O", 0.8212, 0.8422, 0.6863], ["O", 0.327, 0.6626, 0.9621], ["O", 0.3982, 0.651, 0.9115], ["Sc", 0.1723, 0.1575, 0.6601], ["Sc", 0.3482, 0.0199, 0.6517], ["O", 0.4697, 0.974, 0.9625], ["O", 0.0243, 0.6854, 0.6924], ["Hf", 0.6652, 0.489, 0.9371], ["O", 0.4407, 0.4376, 0.7415], ["O", 0.6713, 0.7782, 0.8556], ["O", 0.8698, 0.1117, 0.8522], ["O", 0.3468, 0.6714, 0.636], ["Sc", 0.3168, 0.9929, 0.9411], ["Sc", 0.2658, 0.5557, 0.7721], ["O", 0.2305, 0.0377, 0.6842], ["Hf", 0.8091, 0.9439, 0.8305], ["Sc", 0.8384, 0.3154, 0.9398], ["Sc", 0.7896, 0.8063, 0.7728], ["Hf", 0.6616, 0.4987, 0.653], ["O", 0.1632, 0.3726, 0.7496], ["O", 0.6686, 0.4214, 0.7763], ["O", 0.5287, 0.0155, 0.7313], ["O", 0.5027, 0.1371, 0.6842], ["O", 0.6319, 0.5098, 0.6943], ["O", 0.1831, 0.0469, 0.9192], ["Hf", 0.1967, 0.5128, 0.9355], ["Sc", 0.502, 0.6956, 0.8286], ["O", 0.396, 0.541, 0.7997], ["O", 0.6575, 0.8519, 0.961], ["O", 0.1824, 0.8302, 0.6345], ["O", 0.9722, 0.544, 0.7509], ["O", 0.8129, 0.6541, 0.6343], ["O", 0.6689, 0.8599, 0.6344], ["Hf", 0.0274, 0.2478, 0.8748], ["O", 0.9354, 0.2076, 0.9133], ["O", 0.9479, 0.8966, 0.8497], ["O", 0.8582, 0.2151, 0.7686], ["O", 0.8604, 0.1737, 0.6342], ["O", 0.1926, 0.866, 0.7401], ["O", 0.1814, 0.3437, 0.636], ["O", 0.5021, 0.3686, 0.8264], ["O", 0.6506, 0.9637, 0.9131], ["Hf", 0.5412, 0.8933, 0.7633], ["O", 0.2639, 0.9291, 0.8589], ["O", 0.3152, 0.1596, 0.6324], ["O", 0.8279, 0.659, 0.9575], ["O", 0.223, 0.2002, 0.7923], ["O", 0.1151, 0.3626, 0.8085], ["O", 0.6415, 0.8604, 0.8011], ["Hf", 0.3401, 0.5054, 0.6625], ["O", 0.4391, 0.9397, 0.7914], ["Sc", 0.2827, 0.8375, 0.8159], ["Hf", 0.2591, 0.2849, 0.7286], ["Hf", 0.7014, 0.4931, 0.8178], ["O", 0.4483, 0.3488, 0.9136], ["O", 0.1876, 0.6443, 0.7978], ["Hf", 0.5079, 0.8466, 0.6598], ["O", 0.4928, 0.6778, 0.6827], ["O", 0.3943, 0.7182, 0.7509], ["O", 0.1709, 0.5121, 0.6781], ["O", 0.3855, 0.7683, 0.8465], ["O", 0.0041, 0.1662, 0.6789], ["O", 0.0831, 0.113, 0.7454], ["O", 0.5243, 0.4919, 0.9618], ["Hf", 0.8135, 0.7468, 0.8784], ["Hf", 0.168, 0.0126, 0.768], ["O", 0.1791, 0.2135, 0.8534], ["Hf", 0.6165, 0.4424, 0.7357], ["Hf", 0.032, 0.2088, 0.7777], ["O", 0.6932, 0.3086, 0.7317], ["O", 0.4913, 0.9818, 0.6327], ["O", 0.6479, 0.6043, 0.9034], ["O", 0.8002, 0.5686, 0.8572]]}, "definitions": "The barrier for holes is the channel's valence edge less the insulator's, and that for electrons is the insulator's conduction edge less the channel's. By our own rule, the glass's valence edge passes over one filled level for every 20 anions, which in oxides usually puts it 0.2 to 0.7 eV under the highest, and with nitrogen can put it further. Its conduction edge passes over up to as many empty levels that are spread over fewer than ten atoms.", "run_times": ["r²SCAN and HSE06 on the channel's crystal (4 atoms): 11 s on 16 vCPUs (Intel Xeon).", "melt, quench and vibrations of the glass with PET-MAD, 6 runs (97 atoms): 1,925 to 2,149 s each on 4 vCPUs (AMD EPYC).", "r²SCAN relaxation of the glass in the DFT code, 6 runs (97 atoms): 108 to 354 s each on 16 vCPUs (AMD EPYC, Intel Xeon).", "levels of the glass in the DFT code, once with HSE06 and twice with dielectric-dependent PBE0, 6 runs (97 atoms): 325 to 1,279 s each on 16 vCPUs (AMD EPYC, Intel Xeon).", "melt and quench of the insulator on the channel with PET-MAD, 10 runs (291 atoms): 1,119 to 1,877 s each on 16 vCPUs (AMD EPYC).", "r²SCAN relaxation of the stack in the DFT code, 10 runs (381 atoms): 433 to 1,023 s each on 16 vCPUs (AMD EPYC, Intel Xeon)."]}